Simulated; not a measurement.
{"formula": "KNpF6", "space_group": "P-31c", "property": "relaxed structure and formation energy", "method": {"name": "r²SCAN+U (U = 1 eV on Np)", "program": "dft", "known_error": "On 18 oxides and halides of Np and Pu in our tests, each left out of the fit of its elements' energies, it missed measured formation enthalpies by 0.04 eV per atom on average, but, partly against estimated enthalpies, it put some halides 0.05 to 0.27 too low."}, "notes": ["The values with spin–orbit coupling rest on a further run, with no atom moved and the spins started along c. All the others leave it out.", "The hull is built from a list of measured and predicted phases of these elements, in the same method. Most of those were relaxed by a learned potential and then loosely by DFT, which in a few left the potential's cell as it was.", "The energies of the metals with a U, and of O₂, F₂ and Cl₂, each have a shift that is fitted to measured formation enthalpies.", "In our tests on halides, partly against estimated enthalpies, the method favoured trivalent Np too much, by up to 0.25 eV per atom, which bears on the energy above the hull.", "The formation energy is relative to bcc K, Np's fitted energy and F₂'s fitted energy.", "The moments on neptunium are the spins alone, without the orbital moment, which opposes the spin and is usually as large or larger. The real moments on neptunium, and their order, may be quite different, or they may vanish.", "Neptunium has no stable isotope, so this crystal is radioactive.", "The formation energy isn't corrected for spin–orbit coupling.", "In our tests on NpO₂ and PuO₂, the gap in r²SCAN+U was 0.9 to 1.4 eV too narrow (against the measured gaps in McCleskey et al., J. Appl. Phys. 113, 013515, 2013).", "With spin–orbit coupling a gap in r²SCAN+U is usually too narrow, so it needn't be nearer the real one than the gap without.", "r²SCAN+U can choose the wrong magnetic order, or give one to a crystal that really has none."], "caution": "Some of these results are doubtful; see the notes after them.", "values": {"formation_energy_eV_per_atom": -3.457, "energy_above_hull_meV_per_atom": 5, "band_gap_eV": 2.11, "gap_is_direct": true, "least_direct_gap_eV": 2.11, "density_g_per_cm3": 4.04, "volume_Å3_per_atom": 20.06, "magnetic_order": "ferromagnetic", "kind_of_order_is_decided_in_this_method": false, "net_moment_μB_per_formula_unit": 2.0, "band_gap_with_spin_orbit_eV": 1.76, "dimensions_of_bonding": 3, "is_polar": false, "nearest_neighbours_Å": {"Np–F": 2.07, "K–F": 2.64}, "neighbours": {"K": "6 F at 2.64 Å [KF₆ octahedron, angles 77 to 108°]", "Np": "6 F at 2.07 Å [NpF₆ octahedron, angles 87 to 93°]", "F": "1 Np at 2.07 Å and 1 K at 2.64 Å"}, "lowest_mixture_of_other_formulas": [{"formula": "K2NpF7", "space_group": "P2_1/c", "share_of_atoms": 0.536, "formation_energy_eV_per_atom": -3.426, "structure_is_by_analogy": true}, {"formula": "NpF6", "space_group": "Pnma", "share_of_atoms": 0.25, "formation_energy_eV_per_atom": -3.188, "structure_is_from": "the Materials Project"}, {"formula": "KNp2F9", "space_group": "Pnma", "share_of_atoms": 0.214, "formation_energy_eV_per_atom": -3.873, "structure_is_by_analogy": true}], "energy_above_that_mixture_meV_per_atom": 5}, "structure": {"cell": {"a": 5.473, "c": 12.374}, "sites": [["K", "2c", "1/3", "2/3", 0.25], ["Np", "2b", 0, 0, 0], ["F", "12i", 0.005, 0.3027, 0.1019]], "relaxed_in": "r²SCAN+U (U = 1 eV on Np)", "before_relaxation": {"source": "a calculated one from the Alexandria database", "space_group": "P-31c", "cell": {"a": 5.881, "c": 11.763}, "sites": [["K", "2c", "1/3", "2/3", 0.25], ["Np", "2b", 0, 0, 0], ["F", "12i", 0.0159, 0.2933, 0.1042]]}}, "notes_on_the_results": {"notes": ["DFT reaches this structure both by itself and after a learned potential has taken the relaxation's first steps. No distortion of lower symmetry was looked for, except any that an order of spins or orbitals brings, so the crystal may be unstable against one.", "The lowest orders that were compared lie within 1 meV per magnetic atom of each other, so in this method the crystal would order only below about 10 K, if at all, unless other pairs of spins couple more strongly.", "Another structure of this formula, one from Alexandria in space group P-31c too, lies 4 meV per atom above the crystal, which counts as a tie, and its volume is about 16% larger.", "The magnetic order is undecided, since the lowest states are too close to rank with confidence.", "Occupations of the f shells' natural orbitals, out of 1 for each spin, with U = 1 eV on Np: Np, majority 0.99 × 2, 0.24 × 2, 0.16, 0.09 × 2 and minority 0.16 × 2, 0.15, 0.08 × 2, 0.05, 0.00. These 5f orbitals are found without spin–orbit coupling, which would mix them, so the real states are combinations of them.", "The electrons with a U may settle in several states, and this is the lowest that a search found in this cell.", "The band gap is direct, at a point near k = (0.62, −0.29, 0.17). Both edges of the gap belong to the majority spin. The conduction bands are as low at M, to within 0.01 eV. Here k is in the reciprocal axes of the conventional cell."]}, "run_times": {"relaxation_and_ground_state": ["The learned potential PET-OMat, first guess at the structure, which DFT may not use (16 atoms): 10 s on 4 vCPUs (AMD EPYC).", "r²SCAN+U single point, 11 runs: from 11 s (16 atoms, 32 k-points, light settings) to 67 s (16 atoms, 100 k-points, spin-polarised, light settings) on 4 vCPUs (Intel Xeon), summing to 7.5 min.", "r²SCAN+U single point, 17 runs (spin-polarised): from 13 s (16 atoms, 75 k-points, light settings) to 54 s (32 atoms, 54 k-points, light settings) on 16 vCPUs, summing to 9.0 min.", "r²SCAN+U search for the lowest filling of the orbitals, 3 runs (16 atoms, 12 k-points, spin-polarised, light settings): 26 to 31 s each on 4 vCPUs (Intel Xeon), summing to 83 s.", "r²SCAN+U relaxation, 7 runs (16 atoms, spin-polarised): from 31 s (48 k-points, 2 steps) to 3.7 min (32 k-points, 15 steps) on 16 vCPUs (Intel Xeon), summing to 11 min.", "r²SCAN+U single point with band energies, 2 runs (16 atoms, 150 k-points, spin-polarised): 32 s (bands at 31 k-points) and 38 s (bands at 38 k-points) on 16 vCPUs (Intel Xeon).", "r²SCAN+U single point with band energies (16 atoms, 32 k-points, bands at 13 k-points, spin-polarised): 65 s on 4 vCPUs (Intel Xeon).", "r²SCAN+U+SOC single point with band energies, 2 runs (16 atoms, 32 k-points): 96 s (bands at 13 k-points) and 3.0 min (with a search for the band edges over many further k-points) on 16 vCPUs.", "Together these used 7.5 vCPU-hours."]}}